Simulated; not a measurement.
{"formula": "InP", "crystal": "InP", "space_group": "F-43m", "property": "how much a point defect lowers the lattice thermal conductivity", "of": {"defect": "C between the atoms", "charge": 2, "unpaired_electrons": 0, "masses_amu": {"C": 12.0}, "1e20_per_cm3_as_percent_of_the_atoms": 0.26}, "series": ["Defects between the atoms in InP, at a charge of +2, as scatterers of heat", "C between the atoms in InP, at each charge, as a scatterer of heat", "C between the atoms in different crystals, at a charge of +2, as a scatterer of heat"], "method": {"programs": "VASP 6.6.1 for the forces, phono3py 4.13 for three-phonon scattering and the Boltzmann equation, FourPhonon 1.3 for four-phonon scattering, and our own scripts for the sum over the three lowest branches, isotope scattering (by Tamura's formula), relaxations, force constants and T-matrix", "steps": ["The defect's spin and starting structure were taken from a separate search of ours in VASP, among several structures.", "It was relaxed in r²SCAN in supercells of 64 and 216 sites, and from r²SCAN's structure in HSE06 and in PBEsol in 64, each at that method's own lattice constants, in a uniform background charge. Since one k-point can distort a defect in the small supercell, r²SCAN relaxed it there with 4 symmetric ones, and the force that one alone then leaves was taken out of the other two methods' relaxations. Its distances and stretching constants are given for the large supercell in r²SCAN, and for the small one in the other two.", "In each of those, force constants were calculated for the guest and its first neighbours, and for any far-moved or spin-bearing atoms and their neighbours, by moves of ±0.02 Å, with symmetry used for equivalent atoms. In r²SCAN's small supercell that was done for the nearest 19 atoms, out to about the second neighbours, and every method takes the outer ones' part from there. HSE06 and PBEsol take the change from the small supercell to the large one from r²SCAN. Further out, to about 12 Å, the change in the force constants comes from the defect's strain and the pure crystal's third-order constants.", "Each phonon's rate of scattering is the T-matrix's, which holds to all orders for one defect in an endless crystal (after Mingo and others, 2010). It's averaged over the defect's orientations, multiplied by the concentration, and added to the phonon's other rates. A rate that is given for a frequency is a weighted mean over the phonons within about 12% of it, each scaled to it as the fourth power (or within about 20% and as the square, for the pure crystal's). So near a sharp resonance it can be far from the rate at that very frequency. Mass and bonds interfere, so their separate parts don't add up to the whole. A resonance here is a frequency at which one scattering channel's phase shift rises through an odd multiple of π/2, where that channel scatters as strongly as it can. It may be sharp or very broad, and is counted only if the shift goes on by at least 0.1π before it falls back. The shifts are found with the crystal's spectrum smoothed over about 0.2% of its highest frequency, so a resonance that needs a sharper feature of that spectrum, such as a flat band's edge, isn't counted. In 200 tests on coarser grids of frequencies and wavevectors, 96% gave the same result within 3%. In the others the lowest resonance moved by up to 60%, or was found on only one grid.", "The pure crystal was relaxed in each method, at 0 K and with no thermal expansion. HSE06's was relaxed in r²SCAN with the hybrid's change in the forces and stress added, as found in a supercell of 64 atoms.", "Its harmonic force constants come from moving each atom by ±0.02 Å, in r²SCAN in a supercell of 216 atoms. HSE06's and PBEsol's are those, plus the method's own difference from r²SCAN in 64 atoms. Each supercell has one k-point, away from Γ, and a cutoff of 420 eV. The host's In has its d shell in the PAW core. The dipoles' long-range part has VASP's Born charges in PBEsol, and the electronic permittivity in r²SCAN from our DFT code. It's multiplied by 1.01 in HSE06 and 0.87 in PBEsol, as fitted to their distant force constants.", "Its third- and fourth-order constants were fitted to the forces in small, randomly shaken supercells, in r²SCAN and in PBEsol. HSE06 has no fit of its own. It takes r²SCAN's, with the third order multiplied by 1.04, the ratio of the two methods' cubic forces in one shaken supercell.", "The conductivity is the lattice's alone, with three-phonon, four-phonon and natural isotope scattering, and is a mean over directions unless one is named. Relaxation times were summed over a mesh of 29,791 wavevectors, except in the three lowest branches, which our own script summed over 6,000 distinct ones that crowd towards Γ. There the three- and four-phonon rates are interpolated, with the three-phonon ones near Γ calculated on meshes two and four times as fine. For longer waves than were calculated, both are taken to fall as the square of the frequency. What the full solution of the Boltzmann equation adds to the relaxation times' result was taken from a mesh of 9,261 wavevectors, and the tunnelling between branches was added."], "known_error": "This method missed our pass mark against measurements at 300 K. For 11 impurities that give few free carriers, r²SCAN's added thermal resistivity is typically off by a factor of 1.6, either way, where the mark was 1.5. The worst three are off by 2.5 to 3, and the conductivity itself typically by 22%. Of 21 pairs of their samples that differ clearly, 15 are in the right order. A twelfth impurity gave no result. No interstitial is in that check. It's much worse for dopants that give free carriers. For five in Si, 3C-SiC and GaN, the measured added resistivity is typically four times r²SCAN's, and can be far more, probably because the carriers' own scattering is left out. So these values aren't those of a crystal with that many free carriers. The change in the force constants is cut off beyond the nearest atoms, in every method alike. Against r²SCAN's own forces for a frozen sound wave, on ten dopants, that put the bonds' part of the scattering off by about 10% in the middle of the acoustic band, and by a typical factor of 1.5 (2.7 at worst) at the lowest frequencies tested, either way. Against published calculations of 12 defects, r²SCAN's added resistivity is within 40% for nine. For three shallow dopants it's about two to four times smaller than theirs, which we haven't explained."}, "results": {"r²SCAN": {"mean_conductivity_at_300_K_without_free_carriers_W_per_m_K": {"pure": 63.4, "1e17 per cm³": 61.7, "1e18 per cm³": 52.5, "1e19 per cm³": 32.7, "1e20 per cm³": 14.7, "1e21 per cm³": 5.09}, "defects_per_cm3_that_lower_it_by": {"a tenth": 4.6e+17, "half": 1.1e+19}, "with_1e20_defects_per_cm3": {"fall_at_300_K_percent": 77, "added_thermal_resistivity_at_300_K_m_K_per_kW": 52, "conductivity_at_300_K_with_part_of_the_scattering_W_per_m_K": {"the change of the bonds alone, as if the guest had no mass": 14.9}, "other_conductivities_W_per_m_K": {"at 200 K": {"pure": 114, "with_defects": 19.5}, "at 400 K": {"pure": 41.8, "with_defects": 12.1}, "at 600 K": {"pure": 23.1, "with_defects": 8.87}, "with boundaries that limit free paths to 20 nm, at 300 K": {"pure": 5.05, "with_defects": 3.21}, "with boundaries that limit free paths to 100 nm, at 300 K": {"pure": 14.2, "with_defects": 5.63}, "with boundaries that limit free paths to 1000 nm, at 300 K": {"pure": 36.9, "with_defects": 8.39}}, "below_which_half_of_the_heat_is_carried_by_relaxation_times_at_300_K": {"frequency_THz": {"pure": 1.5}, "free_path_nm": {"pure": 620}}, "mean_scattering_rates_of_phonons_at_300_K_per_ns": {"0.5 THz": {"by_the_defects": 0.47, "by_their_bonds_alone": 0.47, "in_the_pure_crystal": 1.2}, "1 THz": {"by_the_defects": 56, "by_their_bonds_alone": 52, "in_the_pure_crystal": 5.0}, "1.5 THz": {"by_the_defects": 92, "by_their_bonds_alone": 88, "in_the_pure_crystal": 5.9}, "2 THz": {"by_the_defects": 66, "by_their_bonds_alone": 67, "in_the_pure_crystal": 20}}}, "lowest_resonance": {"frequency_THz": 1.2}, "the_guest's_neighbours": [{"to": "1 P", "distance_Å": 1.59, "stretching_constant_eV_per_Å2": 45.8}, {"to": "1 In", "distance_Å": 2.25, "stretching_constant_eV_per_Å2": 7.7}, {"to": "3 In", "distance_Å": 3.24, "stretching_constant_eV_per_Å2": 0.0}], "principal_stiffnesses_against_moving_that_atom_alone_eV_per_Å2": {"C": [1.6, 1.6, 54.4]}}, "HSE06": {"mean_conductivity_at_300_K_without_free_carriers_W_per_m_K": {"pure": 70.2, "1e17 per cm³": 68.0, "1e18 per cm³": 57.1, "1e19 per cm³": 35.9, "1e20 per cm³": 16.8, "1e21 per cm³": 5.97}, "defects_per_cm3_that_lower_it_by": {"a tenth": 4e+17, "half": 1.1e+19}, "with_1e20_defects_per_cm3": {"fall_at_300_K_percent": 76, "added_thermal_resistivity_at_300_K_m_K_per_kW": 45, "conductivity_at_300_K_with_part_of_the_scattering_W_per_m_K": {"the change of the bonds alone, as if the guest had no mass": 16.9}, "other_conductivities_W_per_m_K": {"at 200 K": {"pure": 124, "with_defects": 22.4}, "at 400 K": {"pure": 46.4, "with_defects": 13.6}, "at 600 K": {"pure": 26.5, "with_defects": 9.98}, "with boundaries that limit free paths to 20 nm, at 300 K": {"pure": 5.17, "with_defects": 3.32}, "with boundaries that limit free paths to 100 nm, at 300 K": {"pure": 14.8, "with_defects": 6.01}, "with boundaries that limit free paths to 1000 nm, at 300 K": {"pure": 39.8, "with_defects": 9.33}}, "below_which_half_of_the_heat_is_carried_by_relaxation_times_at_300_K": {"frequency_THz": {"pure": 1.6}, "free_path_nm": {"pure": 690}}, "mean_scattering_rates_of_phonons_at_300_K_per_ns": {"0.5 THz": {"by_the_defects": 0.29, "by_their_bonds_alone": 0.29, "in_the_pure_crystal": 1.1}, "1 THz": {"by_the_defects": 21, "by_their_bonds_alone": 20, "in_the_pure_crystal": 4.9}, "1.5 THz": {"by_the_defects": 110, "by_their_bonds_alone": 100, "in_the_pure_crystal": 4.6}, "2 THz": {"by_the_defects": 64, "by_their_bonds_alone": 65, "in_the_pure_crystal": 17}}}, "lowest_resonance": {"frequency_THz": 1.3}, "the_guest's_neighbours": [{"to": "1 P", "distance_Å": 1.59, "stretching_constant_eV_per_Å2": 47.5}, {"to": "1 In", "distance_Å": 2.25, "stretching_constant_eV_per_Å2": 8.0}, {"to": "3 In", "distance_Å": 3.18, "stretching_constant_eV_per_Å2": -0.2}], "principal_stiffnesses_against_moving_that_atom_alone_eV_per_Å2": {"C": [1.9, 1.9, 56.7]}}, "PBEsol": {"mean_conductivity_at_300_K_without_free_carriers_W_per_m_K": {"pure": 52.4, "1e17 per cm³": 50.9, "1e18 per cm³": 43.8, "1e19 per cm³": 28.4, "1e20 per cm³": 13.0, "1e21 per cm³": 4.61}, "defects_per_cm3_that_lower_it_by": {"a tenth": 4.7e+17, "half": 1.3e+19}, "with_1e20_defects_per_cm3": {"fall_at_300_K_percent": 75, "added_thermal_resistivity_at_300_K_m_K_per_kW": 58, "conductivity_at_300_K_with_part_of_the_scattering_W_per_m_K": {"the change of the bonds alone, as if the guest had no mass": 13.1}, "other_conductivities_W_per_m_K": {"at 200 K": {"pure": 97.6, "with_defects": 17.3}, "at 400 K": {"pure": 34.2, "with_defects": 10.5}, "at 600 K": {"pure": 18.5, "with_defects": 7.61}, "with boundaries that limit free paths to 20 nm, at 300 K": {"pure": 4.65, "with_defects": 3.01}, "with boundaries that limit free paths to 100 nm, at 300 K": {"pure": 12.4, "with_defects": 5.15}, "with boundaries that limit free paths to 1000 nm, at 300 K": {"pure": 30.6, "with_defects": 7.42}}, "below_which_half_of_the_heat_is_carried_by_relaxation_times_at_300_K": {"frequency_THz": {"pure": 1.4}, "free_path_nm": {"pure": 630}}, "mean_scattering_rates_of_phonons_at_300_K_per_ns": {"0.5 THz": {"by_the_defects": 0.75, "by_their_bonds_alone": 0.74, "in_the_pure_crystal": 1.5}, "1 THz": {"by_the_defects": 180, "by_their_bonds_alone": 170, "in_the_pure_crystal": 4.5}, "1.5 THz": {"by_the_defects": 61, "by_their_bonds_alone": 64, "in_the_pure_crystal": 9.6}, "2 THz": {"by_the_defects": 67, "by_their_bonds_alone": 67, "in_the_pure_crystal": 27}}}, "lowest_resonance": {"frequency_THz": 1.1}, "the_guest's_neighbours": [{"to": "1 P", "distance_Å": 1.61, "stretching_constant_eV_per_Å2": 39.8}, {"to": "1 In", "distance_Å": 2.26, "stretching_constant_eV_per_Å2": 6.9}, {"to": "3 In", "distance_Å": 3.08, "stretching_constant_eV_per_Å2": -0.2}], "principal_stiffnesses_against_moving_that_atom_alone_eV_per_Å2": {"C": [1.5, 1.5, 48.0]}}}, "agreement": "At 300 K, 1e20 of these defects per cm³ lower the mean conductivity by 77% in r²SCAN, 76% in HSE06 and 75% in PBEsol. So the methods roughly agree on the added resistivity, whose largest value is 1.28 times the smallest. The lowest resonance is at 1.2 THz in r²SCAN, 1.3 THz in HSE06 and 1.1 THz in PBEsol.", "structure": {"host": {"cell_in_Å": {"r²SCAN": {"a": 5.947}, "HSE06": {"a": 5.922}, "PBEsol": {"a": 5.932}}, "sites_in_r²SCAN": [["In", "4a", 0.0, 0.0, 0.0], ["P", "4c", 0.25, 0.25, 0.25]], "starting_structure": "a measured one from the Crystallography Open Database"}, "the_guest's_place_in_r²SCAN_as_fractions_of_the_cell": [0.297, 0.703, 0.797], "nearby_atoms_in_r²SCAN_in_Å_from_the_guest_with_x_along_a_and_y_in_the_plane_of_a_and_b": [["C", 0.0, 0.0, 0.0], ["P", -0.92, 0.92, -0.92], ["In", 1.3, -1.3, 1.3], ["In", -2.03, 2.03, 1.52], ["In", -2.03, -1.52, -2.03], ["In", 1.52, 2.03, -2.03], ["P", 2.72, 0.28, 2.72], ["P", -0.28, -2.72, 2.72], ["P", 2.72, -2.72, -0.28], ["P", -0.23, 3.29, 2.74], ["P", -3.29, 0.23, 2.74], ["P", 2.74, 3.29, -0.23], ["P", -3.29, -2.74, -0.23], ["P", -0.23, -2.74, -3.29], ["P", 2.74, 0.23, -3.29]]}, "notes": {"on all the methods": ["These values are for this defect alone, spread at random, with no clusters or precipitates. The higher concentrations may be far more than the crystal can dissolve.", "A charged defect comes with free carriers or with other defects that balance its charge, and their own scattering is left out, as is any heat that carriers conduct. For a shallow dopant, the free carriers can scatter more than the dopant does.", "The charge's pull on the ions is included only within the supercell. In 16 tests in r²SCAN, carrying it on to 11 Å by Coulomb's law typically raised the added resistivity by about 10% (from −4 to +21%), so it's probably a little low here, unless other charges screen that pull. The rates at the lowest frequencies typically rose by half, and at most nearly threefold, while some others fell. In 56 more tests it moved the lowest resonance by over 10% in about a tenth, and at most by a factor of two.", "Spin–orbit coupling is left out.", "In r²SCAN, the added resistivity at 1e20 per cm³ changes by 2.9% without the finest mesh of wavevectors, by relaxation times, and by 0.32% if the second neighbours' own force constants come from the strain alone.", "In the small supercell, one k-point leaves a force of up to 0.12 eV/Å in r²SCAN on the structure that was relaxed with several. So the defect feels its periodic images strongly there, and the other methods' differences from r²SCAN are less sure.", "The pure crystal's own force constants and scattering rates were calculated once beforehand, in 161 core-hours, which the runs below leave out.", "VASP prints its BRMIX warning once in a charged cell's first, rough run, since that starts from neutral atoms' density. That one is harmless."], "on r²SCAN": ["Left free, it lost some of the symmetry of r²SCAN's structure in the small supercell, but gained under 1 meV by that. The single k-point lacks that symmetry too and is the likely cause, so it was relaxed again with the symmetry held, and that is the structure used."], "on HSE06": ["Left free, it lost some of the symmetry of r²SCAN's structure in the small supercell, but gained under 1 meV by that. The single k-point lacks that symmetry too and is the likely cause, so it was relaxed again with the symmetry held, and that is the structure used."], "on PBEsol": ["Left free, it lost some of the symmetry of r²SCAN's structure in the small supercell, but gained under 1 meV by that. The single k-point lacks that symmetry too and is the likely cause, so it was relaxed again with the symmetry held, and that is the structure used."]}, "run_times": ["r²SCAN relaxation in VASP, 4 runs (65 to 217 atoms): 722 to 1,734 s each on 32 vCPUs (AMD EPYC, Intel Xeon).", "r²SCAN relaxation in VASP (65 atoms): 71 s on 16 vCPUs (Intel Xeon).", "r²SCAN force constants in VASP (65 atoms): 1,730 s on 16 vCPUs (Intel Xeon).", "the change in the force constants, and the supercell's stability, 4 runs: 1 to 2 s each on 4 vCPUs (AMD EPYC, Intel Xeon).", "r²SCAN force constants in VASP, 6 runs (217 atoms): 1,205 to 1,862 s each on 32 vCPUs (AMD EPYC).", "the T-matrix, and the Boltzmann equation in phono3py, 3 runs: 274 to 366 s each on 16 vCPUs (AMD EPYC, Intel Xeon).", "the scattering's phase shifts, for any resonances, 3 runs: 74 to 86 s each on 16 vCPUs (Intel Xeon).", "HSE06 relaxation in VASP, 2 runs (65 atoms): 771 to 779 s each on 16 vCPUs (AMD EPYC).", "HSE06 force constants in VASP, 2 runs (65 atoms): 2,717 to 2,890 s each on 16 vCPUs (AMD EPYC).", "PBEsol relaxation in VASP, 2 runs (65 atoms): 92 to 133 s each on 16 vCPUs (AMD EPYC, Intel Xeon).", "PBEsol force constants in VASP (65 atoms): 679 s on 16 vCPUs (Intel Xeon)."]}